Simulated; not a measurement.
{"formula": "ScIrBi", "space_group": "F-43m", "property": "Mössbauer parameters", "of": {"nucleus": "193Ir"}, "method": {"name": "r²SCAN", "program": "dft", "known_error": "In our tests its isomer shifts missed 7 measured ones by 0.12 mm/s on average, of a range of 2.5, but none was in an alloy."}, "notes": ["The parameters are for atoms at rest. They are calculated with harder PAW data than usual. Velocities are for the γ ray of 73 keV.", "The isomer shift is against Ir metal, from the density at the nucleus by a straight line that is fitted to the measured shifts of 7 sites. So few sites make the known error itself unsure, and five of them are complex ions, which we calculated in salts of our own choice.", "The line was fitted to shifts from −2.26 to +0.26 mm/s, so one outside that range may be further off.", "The values leave out spin–orbit coupling."], "structure": {"cell": {"a": 6.441}, "sites": [["Sc", "4a", 0, 0, 0], ["Ir", "4c", 0.25, 0.25, 0.25], ["Bi", "4b", 0.5, 0.5, 0.5]], "relaxed_in": "r²SCAN", "starting_structure": "a calculated one from the Open Quantum Materials Database"}, "values": {"sites": {"Ir": {"isomer_shift_mm_per_s": 0.32, "quadrupole_splitting_mm_per_s": 0}}}, "ground_state": {"method": "r²SCAN", "program": "dft", "energy_above_hull_meV_per_atom": 54, "magnetic_order": "none"}, "notes_on_the_results": {"notes": ["By Löwdin's projections, Ir's d orbitals hold 8.30 electrons. These counts move charge from anions to cations, so they compare only between sites with like neighbours, and to about 0.03 electron."]}, "run_times": {"this_property": ["r²SCAN single point with electric field gradients, 2 runs (3 atoms, 800 eV cutoff): 36 s (18×18×18 k-mesh) and 76 s (25×25×25 k-mesh) on 4 vCPUs.", "r²SCAN single point (3 atoms, 15×15×15 k-mesh): 11 s on 4 vCPUs (AMD EPYC).", "Together these used 8.2 vCPU-minutes."]}}